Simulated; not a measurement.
{"formula": "Sr6TiO8", "space_group": "Fm-3m", "property": "point defect", "of": {"defect": "interstitial Sr"}, "method": {"name": "r²SCAN supercell at one k-point, searched from several starting structures in PBEsol, corrected for its size, and set against HSE06's band edges", "program": "VASP 6.6.1, with our DFT code for the band edges and the permittivity, and pydefect 0.10.1 for the correction"}, "notes": ["Charges from +2 to 0 were calculated, in a supercell of 60 atoms whose images lie 10.0 Å apart. There, at one mean-value k-point, away from Γ, VASP relaxed six defect structures with PBEsol, and then, with r²SCAN, the best at each charge that the defect held. A relaxation stops, often at its first step in the second functional, once it is predicted to gain under 4 meV more in the first or 8 meV in the second, and that gain is counted. One that runs out of steps may have up to 50 meV left. The size correction (after Kumagai and Oba) uses a static permittivity of 21.", "Only its likeliest places were calculated, so a lower one may have been missed. Only the nearest neighbours are listed, so longer bonds may be left out. In such a compound of Ti, HSE06's gap may be too wide as well as too narrow, and the levels' depths err with it. The edges' error also passes into the formation energies of charged states, and of those with a shallow or localised carrier.", "The remaining notes are on the crystal's structure and ground state.", "In a wide-gap oxide of Ti, V, Nb, Ta, Mo or W, the gap in r²SCAN is typically 0 to 15% below the measured edge of absorption, by our tests."], "caution": "Some of these results are doubtful; see the notes after them.", "values": {"host_band_gap_eV": 4.75, "stable_charges": [2, 1, 0], "further_charges_may_be_stable": true, "transition_levels": [{"charges": "+2/+1", "above_valence_band_eV": 3.39, "below_conduction_band_eV": 1.36, "kind": "electron localised at the defect"}, {"charges": "+1/0", "above_valence_band_eV": null, "below_conduction_band_eV": null}], "formation_energy_with_fermi_level_at_valence_band_top_eV": {"+2": -7.58, "+1": -4.18, "0": null}, "formation_energy_with_fermi_level_in_mid_gap_eV": -2.83, "growth_for_these_energies": {"favours_the_defect": "most", "chemical_potentials_from_elements_at_0_K_eV": {"Sr": -0.26}, "in_equilibrium_with": ["the phases into which the crystal would decompose, in its place", "solid SrO from the Materials Project", "solid Sr₂TiO₄ from the Materials Project", "solid Ti₃O from the Materials Project"]}, "opposite_growth": {"chemical_potentials_from_elements_at_0_K_eV": {"Sr": -4.85}, "in_equilibrium_with": ["the phases into which the crystal would decompose, in its place", "O₂ gas at 1000 K and 1 bar", "solid SrO from the Materials Project"], "adds_to_formation_energy_eV": 4.59}, "unpaired_electrons": {"+2": 0, "+1": 1}, "capture_of_a_carrier": {"charge_before": 1, "captures": "hole", "zero_phonon_line_eV": 3.39, "relaxation_energy_eV": 1.18, "mean_phonon_energy_meV": 55, "huang_rhys_factor": 21.5, "classical_barrier_to_nonradiative_capture_eV": 1.04, "emission_peak_if_radiative_eV": 2.21, "emission_width_at_300_K_eV": 0.68}}, "structure": {"cell": {"a": 10.024}, "sites": [["Sr", "24d", 0, 0.25, 0.25], ["Ti", "4a", 0, 0, 0], ["O", "8c", 0.25, 0.25, 0.25], ["O", "24e", 0.203, 0, 0]], "relaxed_in": "r²SCAN", "starting_structure": "a guess, made by putting other elements into a structure that a learned potential had relaxed, and scaling its cell"}, "ground_state": {"method": "r²SCAN", "program": "our DFT code", "energy_above_hull_meV_per_atom": 74, "magnetic_order": "none"}, "notes_on_the_results": {"notes": ["Aligned by the mean electrostatic potential, HSE06's valence-band top lies 0.73 eV below r²SCAN's, and its conduction-band bottom 0.30 eV above r²SCAN's, whose gap is 3.71 eV with the supercell's settings. Unless it is said below, a deep level stays put while those edges move, so its depth changes by that edge's shift.", "At the level (+2/+1) the electron is localised on a single Ti (one with 5 O neighbours). Its energy is taken from the orbital that it fills, in the distorted cell with that orbital empty, since r²SCAN would spread it out, and moves with the conduction-band bottom from r²SCAN to HSE06. The level (+1/0) isn't given: a further electron may well be held like the one before it, but this method can't show how deeply. It isn't known whether the defect can turn negative.", "At a charge of +2, it has 6 O at 2.38 to 2.77 Å. At a charge of +1 the defect has the localised electron. 85% of its orbital is on one Ti. The Ti's 5 bonds to O, of 1.90 to 2.00 Å, lengthen by between 0.01 and 0.23 Å.", "These energies put the crystal 74 meV per atom above its competing phases of other formulas, so it is taken as level with them, which narrows the chemical potentials' range or fixes them. From its element at 0 K, whatever else that would form, it costs 0.26 eV less.", "At a charge of +1 the defect can capture a hole from the valence-band top, which frees 3.39 eV. The atoms then move, by 2.0 amu^½ Å in mass-weighted distance, and give 1.18 eV to phonons, so the emission peaks at 2.21 eV. Of that relaxation, 0.41 eV is the correction for the cell's size, mostly for the ions' polarisation beyond it. The motion and its forces are only those within the cell. By the forces that set off that motion, the phonons' mean energy is 55 meV, and so the Huang–Rhys factor is 21. That makes the band 0.60 eV wide at half its height in the cold, and 0.68 eV at 300 K. The two states' parabolas cross 1.0 eV up, which is the classical barrier to capture without light. Any error in HSE06's gap passes into these energies. Stiff modes rule the phonons' mean energy, so the Huang–Rhys factor is a lower bound. The hole is taken from its band's edge, though by this method it first traps itself in this crystal, by 0.67 eV, which would lower the zero-phonon line by as much. In our tests in GaN, this method's emission peaks were 0.15 to 0.9 eV too low.", "By this method an electron also traps itself in the perfect crystal, by 0.81 eV, so no more than the rest of its depth binds it to the defect.", "These numbers aren't settled, and are only for information. With the Fermi level at the valence-band top, the formation energy came out at 0.54 eV or less at a charge of 0. A bound isn't a run's energy, but that of the next charge with a weakly bound carrier added.", "O₂ is taken as no richer than at 1000 K and 1 bar, and all else is at 0 K. With the Fermi level less than 4.18 eV above the valence-band top its energy is below zero, so it would form until it had pushed the Fermi level back. No growth is in equilibrium with so unstable a crystal. Its own atoms' chemical potentials are on average 0.07 eV higher than those that are used, and one element's may be many times that, which would shift the formation energies, but not the levels."], "on_the_method": {"known_error": "This sort of defect wasn't checked systematically, but donors' levels deeper than 0.1 eV were 0.4 eV from measured ones on average, and anion vacancies' 0.6 eV; formation energies were 0.5 eV off for Schottky and Frenkel pairs, nearly all in halides, and a like calculation of neutral oxygen vacancies was 0.8 eV off."}}, "run_times": {"this_property": ["Our DFT code, r²SCAN single point (15 atoms, 4×4×4 k-mesh): 6 s on 4 vCPUs (AMD EPYC).", "Our DFT code, HSE06 single point with band energies (15 atoms, 3×3×3 k-mesh, bands at 1 k-point): 20 s on 16 vCPUs (AMD EPYC).", "Our DFT code, r²SCAN single point with band energies (15 atoms, 4×4×4 k-mesh, bands at 4 k-points): 7 s on 4 vCPUs (AMD EPYC).", "Our DFT code, r²SCAN DFPT Γ-point phonons, permittivity and Born charges with their ground state (15 atoms, 4×4×4 k-mesh, further k-points of its own for the field's response): 46 s on 16 vCPUs (AMD EPYC).", "pydefect, finite-size charge corrections, 10 runs: 2 to 3 s each on 4 vCPUs (AMD EPYC), summing to 24 s.", "Its runs, timed or not, include those on the perfect crystal, and any on an element, but not those behind its hull of competing phases."]}}